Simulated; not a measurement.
{"material": "amorphous B₀.₆Hf₀.₄O₁.₇ on GaN", "family": "amorphous insulators on GaN and silicon carbide", "design": {"channel": "GaN", "host": "B", "guest": "Hf", "share": 0.4, "nitrogen": 0}, "what": "band alignment of amorphous B₀.₆Hf₀.₄O₁.₇ on GaN(0001)", "method": "The line-up is the mean of 10 stacks in r²SCAN, and the insulator's edges are the median of 6 vibrating cells in dielectric-dependent PBE0. All were quenched with the learned potential PET-MAD. The channel's edges are HSE06's, with spin–orbit coupling. The code is our DFT code, but for the channel's lattice and spin–orbit shift and the permittivity, which are VASP's. The interfaces are abrupt, with no interlayer. A stack has a gap if r²SCAN gives it over 0.3 eV at its one k-point. The others are averaged in, and the barriers are unsound if they are the majority. The optical permittivity is from r²SCAN in VASP.", "check_against_measurements": {"summary": "Barriers for holes were compared with 18 photoemission values from three groups, mostly of simple oxides on GaN. A change of insulator within one group's values was 0.63 eV off, against 1.03 eV for predicting no change, but among the metal oxides alone it was hardly better than predicting no change. Barriers for electrons failed the same check (1.6 eV off, no better than no change), and oxynitrides, the interface's own dipole and the other properties are unchecked.", "properties": {"barrier for holes": {"bar": "missed, with an error in a change of 0.63 eV, where 0.5 was allowed and predicting no change gives 1.03", "least_change_taken_as_resolved": "0.65 eV"}}, "failed": {"barrier for electrons": "an error in a change of 1.63 eV, against a bar of 0.50 and 1.60 for predicting no change"}}, "known_limit": "Against 12 measured cases on GaN and SiC, ten of this method's conduction edges were within about 0.8 eV, as often high as low. MgO's was about 3 eV too low, and that of an oxide of Al and Ti 1.5 eV too high. So a change in the barrier for electrons between insulators was no better than predicting none.", "caveats": ["By our own rule, a cell is partly crystallised if its cations' strongest Bragg peak is over half a perfect crystal's. Glassy ones have 0.15 to 0.4 of it, and some lie between.", "The hybrid's gaps of these glasses can miss those of real films by about 2 eV either way. Silica's is 9.9 eV against a measured 8.9 (Afanas'ev and Stesmans, 2000), and MgO's barriers on GaN are 2.3 eV for holes and 0.1 for electrons, against a measured 1.2 and 2.8 (Supardan and colleagues, 2019)."], "percent_of_stacks_with_a_gap": 100.0, "channel_gap_ev": 3.154, "values": {"electron_barrier_ev": 3.027, "hole_barrier_ev": 1.706, "insulator_gap_ev": 7.887, "density_g_cm3": 4.866, "optical_permittivity": 2.815}, "standard_errors_of_sampling": {"electron_barrier_ev": 0.15, "hole_barrier_ev": 0.134, "insulator_gap_ev": 0.065, "density_g_cm3": 0.081, "optical_permittivity": 0.029}, "partly_crystallised_but_counted_with_the_rest": {"stacks": "0 of 10", "cells_of_the_glass": "0 of 6"}, "definitions": "The barrier for holes is the channel's valence edge less the insulator's, and that for electrons is the insulator's conduction edge less the channel's. By our own rule, the glass's valence edge passes over one filled level for every 20 anions, which in oxides usually puts it 0.2 to 0.7 eV under the highest, and with nitrogen can put it further. Its conduction edge passes over up to as many empty levels that are spread over fewer than ten atoms.", "run_times": ["r²SCAN and HSE06 on the channel's crystal in our DFT code (4 atoms): 11 s on 16 vCPUs (Intel Xeon).", "melt, quench and vibrations of the glass with PET-MAD, 6 runs (116 atoms): 936 to 1,379 s each on 4 vCPUs (Intel Xeon).", "r²SCAN relaxation of the glass in our DFT code, 6 runs (116 atoms): 225 to 926 s each on 16 vCPUs (AMD EPYC).", "levels of the glass in our DFT code, once with HSE06 and twice with dielectric-dependent PBE0, 6 runs (116 atoms): 407 to 708 s each on 16 vCPUs (AMD EPYC, Intel Xeon).", "melt and quench of the insulator on the channel with PET-MAD, 10 runs (293 atoms): 593 to 2,355 s each on 16 vCPUs (AMD EPYC, Intel Xeon).", "r²SCAN relaxation of the stack in our DFT code, 10 runs (383 atoms): 440 to 1,163 s each on 16 vCPUs (AMD EPYC, Intel Xeon)."]}